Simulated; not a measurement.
{"formula": "Co2Ge3Te3", "space_group": "R-3", "property": "point defect", "of": {"defect": "F on Te's site", "site": ["Te", "18f", 0.018, 0.1791, 0.3344]}, "method": {"name": "HSE06 supercell at one k-point, with the atoms held where r²SCAN left them after a search in PBEsol, and corrected for its size", "program": "VASP 6.6.1, with our DFT code for the band gap and the permittivities, and pydefect 0.10.1 for the correction", "known_error": "Twenty donors' levels were 0.13 eV from measured ones on average, but the eight deeper than 0.1 eV were 0.3 off and the worst 1.2."}, "notes": ["Only the nearest neighbours are listed, so longer bonds may be left out.", "HSE06 may make the gap of a non-magnetic compound of Co far too wide, as it does pyrite's by over 1 eV, so levels may lie nearer one edge or both than is given."], "caution": "Some of these results are doubtful; see the notes after them.", "values": {"host_band_gap_eV": 1.1}, "structure": {"cell": {"a": 12.328, "c": 15.104}, "sites": [["Co", "6c", 0, 0, 0.2444], ["Co", "18f", 0.0013, 0.499, 0.2472], ["Ge", "18f", 0.0052, 0.8407, 0.1609], ["Ge", "18f", 0.0509, 0.782, 0.4488], ["Te", "18f", 0.018, 0.1791, 0.3344], ["Te", "18f", 0.0545, 0.601, 0.6014]], "relaxed_in": "r²SCAN", "starting_structure": "a calculated one from the Materials Project"}, "ground_state": {"method": "r²SCAN", "program": "our DFT code", "energy_above_hull_meV_per_atom": 0, "magnetic_order": "none"}, "notes_on_the_results": {"notes": ["Charges from +1 to −1 were calculated, in a supercell of 64 atoms whose images lie 12.3 Å apart. There, at one mean-value k-point, away from Γ, VASP relaxed eleven defect structures with PBEsol, and then, with r²SCAN, the best at each charge that the defect held. A relaxation stops, often at its first step in the second functional, once it is predicted to gain under 4 meV more in the first or 8 meV in the second, and that gain is counted. One that runs out of steps may have up to 50 meV left. The size correction (after Kumagai and Oba) uses a static permittivity of 30. Of two sites it is on the one that is lowest at a charge of +1, by 0.02 eV in PBEsol. Its other charges were started only there, and on another site its levels may differ.", "VASP then ran HSE06 on two of the defect's structures and on the perfect cell, with the atoms held. Those are the states that were stable in r²SCAN or might become so, and the hybrid hasn't tested any other charge. The valence-band top is the perfect cell's highest level, moved by r²SCAN's step from its k-point to the true top, and the gap of 1.1 eV is HSE06's by our DFT code. These values leave out spin–orbit coupling, which narrows the ground state's gap by 0.02 eV.", "In a hybrid, at least one of this crystal's defects came out stable throughout the gap with its spin spread over many atoms. So the host's own atoms probably take moments in any cell that has spin, which then lies far too low beside those that were run without it. No charge or level here is settled.", "As the Fermi level rises through the gap, the defect's charge seems to go from +1 to 0. (+1/0) isn't settled, and came out 0.37 eV above the valence-band top and 0.73 eV below the conduction-band bottom. No negative state was found to be stable in the gap.", "Counting from the valence-band top, the study from r²SCAN's energies, in the same gap, has (+1/0) shallow, about 0.016 eV from the conduction-band bottom by a hydrogen-like model.", "At a charge of +1, it has 2 Co at 2.08 to 2.51 Å, where Te had 2 Co at 2.51 to 2.55 Å and 2 Ge at 2.75 to 2.93 Å (of which 2 Ge are now 2.97 to 3.70 Å away), and lies 0.5 Å off the site. At a charge of 0, with one unpaired electron and 61% of the atoms' spin on two Co, it has 2 Co at 2.01 to 2.74 Å, where Te had 2 Co at 2.51 to 2.55 Å and 2 Ge at 2.75 to 2.93 Å (of which 2 Ge are now 3.00 to 3.58 Å away), and lies 0.5 Å off the site.", "At a charge of −1 the extra electrons spread widely from each of the search's usual starting structures that settled in PBEsol, whose conduction band lies too low. So four distorted starting structures were relaxed again at a k-point where that band lies 0.10 eV higher. None gave a settled structure with those electrons localised in the gap. A DX centre isn't ruled out.", "The remaining notes are on the crystal's structure and ground state.", "Without spin–orbit coupling, a narrow gap in r²SCAN of a compound of Sb, Te, Hg or Tl can be too wide as well as too narrow."]}, "run_times": {"this_property": ["Our DFT code, HSE06 single point with band energies (32 atoms, 3×3×3 k-mesh, bands at 4 k-points): 8.6 min on 32 vCPUs (AMD EPYC).", "Our DFT code, HSE06 single point (32 atoms, 3×3×3 k-mesh): 4.8 min on 32 vCPUs (AMD EPYC).", "Our DFT code, r²SCAN single point with band energies (32 atoms, 32 k-points, bands at 4 k-points): 13 s on 16 vCPUs (AMD EPYC).", "Our DFT code, r²SCAN DFPT Γ-point phonons, permittivity and Born charges with their ground state (32 atoms, 54 k-points, further k-points of its own for the field's response): 16 min on 16 vCPUs (AMD EPYC).", "pydefect, finite-size charge corrections, 11 runs: 2 to 3 s each on 4 vCPUs, summing to 27 s.", "Its runs, timed or not, include those on the perfect crystal, and the semilocal search for the defect's structures."]}}